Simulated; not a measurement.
{"formula": "CsCuS", "space_group": "Cmcm", "property": "lattice thermal conductivity", "of": {"temperature_K": 300}, "method": {"name": "the phonons' Boltzmann equation with three-phonon, four-phonon and isotope scattering, and wave-like tunnelling between branches, on forces from r²SCAN+rVV10", "program": "The DFT code, phono3py 4.13 and FourPhonon 1.3, with our own scripts for the force constants", "known_error": "In our test of r²SCAN near 300 K on 7 crystals with such strongly damped phonons, it was typically a factor of 1.4 from the measured value, and mostly too low."}, "notes": ["The crystal is taken as perfectly ordered, and any mixing of its elements on one kind of site, as in a solid solution, would usually lower the conductivity, and greatly if their masses differ widely.", "The conductivity is a mean over directions, for the perfect lattice as it is at 0 K, whether or not that survives to this temperature.", "The force constants were fitted to the forces in 156 randomly displaced supercells, with Born charges found by perturbation theory with r²SCAN.", "The strongest bonds set the cubic forces' share, which says little of a loosely held atom.", "The carriers' medians are weighted by the heat that each mode carries, and that of the free path needn't be the product of the other two. These medians follow whichever modes still carry the heat, so more scattering can raise them.", "The carriers' speed along a direction is only its part that way, and the figures that name no direction are of the mean.", "Branches are counted from the lowest at each wavevector.", "The phonons' mesh has 1,950 wavevectors, and a listed mode's share of the heat is that of all its equivalent wavevectors together. The modes nearest Γ also stand for the longer waves that the mesh misses, so their shares, and those of the lowest frequencies, depend on the mesh. The four-phonon rates are sampled at random, so the lifetime and share of a mode that is scattered mostly that way can be far off.", "Tunnelling between branches is in the conductivity, and is left out of the shares of the heat and of the medians.", "Wavevectors q are in the reciprocal axes of the conventional cell. After ≡ comes the shortest equivalent one.", "The remaining notes are on the crystal's structure and ground state.", "r²SCAN+rVV10 puts Cu's and Ag's filled d levels too high, so such a compound's gap is typically 0.6 to 1.1 eV too narrow, and can close."], "caution": "Some of these results are doubtful; see the notes after them.", "structure": {"cell": {"a": 5.242, "b": 14.818, "c": 5.039}, "sites": [["Cs", "4c", 0, 0.3519, 0.25], ["Cu", "4a", 0, 0, 0], ["S", "4c", 0, 0.117, 0.25]], "relaxed_in": "r²SCAN+rVV10", "starting_structure": "a calculated one from the Alexandria database"}, "values": {"conductivity_W_per_m_K": 1.1, "conductivity_by_axis_W_per_m_K": {"a": 0.75, "b": 0.78, "c": 1.7}, "isotopically_pure_conductivity_W_per_m_K": 1.1, "conductivity_in_100_nm_grains_W_per_m_K": 0.87, "conductivity_by_axis_within_one_100_nm_grain_W_per_m_K": {"a": 0.56, "b": 0.57, "c": 1.5}, "frequency_below_which_heat_is_carried_in_100_nm_grains_cm-1": {"50%": 35, "90%": 281}, "percent_of_heat_by_the_lowest_three_branches_in_100_nm_grains": 59, "lattice_thermal_diffusivity_mm2_per_s": 0.9, "isochoric_heat_capacity_MJ_per_m3_K": 1.2, "heat_carriers": {"median_free_path_nm": 10, "median_speed_km_per_s": 1.5, "median_lifetime_ps": 6.3, "percent_of_heat_capacity_that_carries_half_the_heat": 2.2}, "heat_carriers_along_the_best_direction": {"median_speed_km_per_s": 1.5, "median_lifetime_ps": 2.9, "percent_of_heat_capacity_that_carries_half_the_heat": 4.6}, "heat_carriers_along_the_worst_direction": {"median_speed_km_per_s": 1.0, "median_lifetime_ps": 13, "percent_of_heat_capacity_that_carries_half_the_heat": 0.57}, "frequency_below_which_heat_is_carried_cm-1": {"50%": 29, "90%": 263}, "percent_of_heat_by_frequency_cm-1": {"0 to 50": 71, "50 to 100": 11, "100 to 150": 6, "150 to 200": 1, "200 to 250": 0, "250 to 300": 4, "300 to 350": 4, "over 350": 3}, "percent_of_heat_by_branch": {"1": 28, "2": 20, "3": 19, "4": 3, "5": 3, "6": 2, "7 to 18": 25}, "modes_that_carry_the_most_heat": [{"branch": 3, "at": "q = (1/13, 1/5, 0)", "equivalent_wavevectors": 4, "frequency_cm-1": 17, "speed_km_per_s": 2.7, "lifetime_ps": 37, "percent_of_heat": 1.9}, {"branch": 3, "at": "q = (0, 1/5, 0)", "equivalent_wavevectors": 2, "frequency_cm-1": 14, "speed_km_per_s": 3.1, "lifetime_ps": 48, "percent_of_heat": 1.8}, {"branch": 3, "at": "q = (1/13, 0, 0)", "equivalent_wavevectors": 2, "frequency_cm-1": 12, "speed_km_per_s": 2.4, "lifetime_ps": 72, "percent_of_heat": 1.8}, {"branch": 3, "at": "q = (0, 1/5, 1/15)", "equivalent_wavevectors": 4, "frequency_cm-1": 17, "speed_km_per_s": 2.7, "lifetime_ps": 36, "percent_of_heat": 1.8}, {"branch": 3, "at": "q = (0, 0, 1/15)", "equivalent_wavevectors": 2, "frequency_cm-1": 14, "speed_km_per_s": 3.1, "lifetime_ps": 43, "percent_of_heat": 1.6}, {"branch": 1, "at": "q = (1/13, 0, 0)", "equivalent_wavevectors": 2, "frequency_cm-1": 5, "speed_km_per_s": 0.98, "lifetime_ps": 360, "percent_of_heat": 1.6}, {"branch": 1, "at": "q = (0, 1/5, 0)", "equivalent_wavevectors": 2, "frequency_cm-1": 4, "speed_km_per_s": 0.86, "lifetime_ps": 490, "percent_of_heat": 1.4}, {"branch": 2, "at": "q = (1/13, 1/5, 1/15)", "equivalent_wavevectors": 8, "frequency_cm-1": 13, "speed_km_per_s": 1.7, "lifetime_ps": 31, "percent_of_heat": 1.2}], "heat_capacity_weighted_anharmonic_linewidth_percent_of_frequency": 4.9, "cubic_forces_at_classical_thermal_displacements_percent_of_harmonic": 26, "four_phonon_percent_of_heat_carrying_phonons_scattering": 18, "tunnelling_percent_of_conductivity": 6}, "ground_state": {"method": "r²SCAN+rVV10", "program": "dft", "energy_above_hull_meV_per_atom": 0, "magnetic_order": "none"}, "notes_on_the_results": {"notes": ["The conductivity would be 29% higher without four-phonon scattering, and 3% lower in the relaxation-time approximation.", "Our own correction for the longest sound waves, which phono3py's mesh samples poorly, gives 8% of the conductivity.", "The grains' walls are taken to scatter every phonon. The conductivity in grains includes 0.07 W/(m K) of tunnelling, which was calculated again with the walls' scattering added to the modes' widths. The values by axis within one grain include tunnelling.", "Tunnelling isn't calculated again for the mean values without four-phonon scattering and with one isotope of each element, but is held at 0.07 W/(m K).", "By the fitted force constants, the lowest optical mode at Γ is 31 cm⁻¹, moving the atoms mostly along a, with 62% of its kinetic energy on Cs and 38% on S; and the lowest mode of the waves that double the cell, at the zone-boundary point q = (1, 0, 0) ≡ (0, 1, 0), is 13 cm⁻¹, moving the atoms mostly along c, with 53% of its kinetic energy on Cs, 31% on Cu and 16% on S. Under 40 cm⁻¹ the fit can be off by tens of cm⁻¹, and can hide a weak instability. A mode can be low because its atoms are heavy, so these shares needn't show which atom is held most loosely.", "At 300 K its phonons are strongly damped. Heat then also shifts their frequencies, which is left out, and can change the value by a third or more.", "A separate calculation of its harmonic spectrum, by frozen waves, found no imaginary mode at its own wavevectors.", "The remaining notes are on the crystal's structure and ground state.", "Only estimates put some other structures of this formula higher, so one may still be lower. They rest partly on a stored DFT result in the DFT code's r²SCAN, shifted by a fit to the scale of the DFT code's r²SCAN+rVV10, and partly on structures that a learned potential relaxed, and DFT didn't."]}, "run_times": {"this_property": ["Drawing of randomly displaced supercells: 1 s on 4 vCPUs (AMD EPYC).", "r²SCAN+rVV10 single point, 98 runs: from 5 s (30 atoms, 8 k-points) to 26 s (30 atoms, 16 k-points) on 16 vCPUs, summing to 20 min.", "r²SCAN+rVV10 single point, 62 runs: from 17 s (18 atoms, 12 k-points) to 56 s (18 atoms, 18 k-points) on 4 vCPUs (Intel Xeon), summing to 31 min.", "r²SCAN DFPT permittivity and Born charges with their ground state (6 atoms, 72 k-points, 384-point k-mesh for the density and further k-points of its own for the field's response): 2.0 min on 4 vCPUs (Intel Xeon).", "phono3py and FourPhonon, phonon Boltzmann transport with three-phonon scattering and randomly sampled four-phonon processes, after a fit of force constants to given forces (6 atoms, 1,950 three-phonon q-points): 3.5 min on 16 vCPUs (AMD EPYC).", "Together these used 8.5 vCPU-hours."]}}